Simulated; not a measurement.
{"formula": "LaCo2BP", "space_group": "I4mm", "property": "magnetic ground state among collinear orders", "method": {"name": "r²SCAN", "program": "dft", "known_error": "On metals of V to Ni other than oxides and halides in our tests, it told rightly whether a magnet has a net moment or is an antiferromagnet in 82 of 96, made strong magnets' net moments 14% too large on average, and gave moments to 13 of 22 that have no magnetic order. Its competing phases and elements may have used any of our builds. Put on one zero, their energies agreed within 0.13 meV per atom in nine of ten, but about one magnetic run in fifty ended in another state."}, "notes": ["r²SCAN puts the magnetic metals Cr, Fe and Co too low in energy beside many of their compounds, so one that has been made can seem unstable, most of all where that element is among its competing phases."], "values": {"magnetic_order": "none", "kind_of_order_is_decided_in_this_method": true, "net_moment_μB_per_formula_unit": 0.0}, "structure": {"cell": {"a": 3.646, "c": 10.89}, "sites": [["La", "2a", 0, 0, 0], ["Co", "4b", 0, 0.5, 0.2396], ["B", "2a", 0, 0, 0.6673], ["P", "2a", 0, 0, 0.3506]], "relaxed_in": "r²SCAN", "starting_structure": "a calculated one from the Open Quantum Materials Database"}, "ground_state": {"method": "r²SCAN", "program": "dft", "energy_above_hull_meV_per_atom": 131}, "notes_on_the_results": {"notes": ["No lower state came from starting with parallel or opposed spins."]}}